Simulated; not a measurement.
{"property": "XPS core-level shifts at a defect", "host": "rock-salt MgO", "formula": "MgO", "space_group": "Fm-3m", "defect": "a vacancy of O next to an interstitial H", "symbol": "v_O–H_i(+1)", "charge": 1, "series": ["Core-level shifts of the host's atoms around an interstitial guest next to a vacancy of O in rock-salt MgO"], "method": "Every value is calculated by DFT, and not measured, in the plane-wave PAW program VASP 6.6.1. The cell has 160 sites, on a lattice from r²SCAN in our DFT code, with one mean-value k-point, a cutoff of 410 eV and the PAW files H, Mg_GW and O. The start is the lowest state of this charge in an earlier search of many sites, shapes and spins, in r²SCAN and HSE06. Its relaxation is in the meta-GGA r²SCAN, as a closed shell. That state's bonds, charges and core levels are used to choose at most three atoms, within 5.5 Å of the defect. On that structure, r²SCAN, the screened hybrid HSE06 and the GGA PBEsol give each one's binding energy as the difference of two total energies (ΔSCF), without and with a whole core hole. Its electron leaves the cell, the valence electrons relax, and the atoms and the other core electrons are held. The hole has no spin, and there is no spin–orbit coupling. Such an energy holds a constant of the PAW file, so only its shift is given, from a reference in the same supercell. Our own code aligns each cell with the perfect one by its far atoms' core levels, and takes out the potential of a charged defect's images, as Kumagai and Oba's point charges (Phys. Rev. B 89, 195205) in the crystal's calculated static permittivity. Bader charges are from critic2, with the smooth valence density summed in the whole density's basins, so they can differ from all-electron ones. The warm-ups start from neutral atoms' density, which in a charged cell draws a harmless warning from VASP's mixer (BRMIX).", "definitions": "A positive shift is to a higher binding energy. It's that between two peaks of one sample, with one Fermi level, in the limit of few defects. A defect that moves the Fermi level also moves all the peaks together, which isn't counted. A charged defect's own potential is counted, with no screening by free carriers or by a nearby defect of the other sign. The initial-state part is from the Kohn–Sham core level in the ground state, and the screening part is the rest, which is negative where the electrons screen the hole better than at the reference. The final state is the one that an SCF with a closed shell reached, and there are no satellites, widths or intensities. Few atoms lie beside a dilute defect, so a shift doesn't show that its peak could be seen. A small v is a vacancy.", "lab_check": "This method missed its lab check, whose mark was a mean miss of 25%. On 36 shifts of a host's atom with one or two known bonds changed, r²SCAN's mean miss was 0.63 eV, or 56% of the measured shifts' mean size (59% in HSE06 and 52% in PBEsol). Of the 34 that were measured at 0.3 eV or more, it gave 33 the right sign and 1 almost no shift, but it gave the smaller shift of Si–H in silicon the wrong sign. All are lines of O, C, Si, Ge or As, so no metal's line was checked, and none was measured at a lone defect in a bulk crystal. They are of the same bond at a surface, at an interface or in a film, where its strain, screening and charge differ. Our shift was too large in 13 of the 14 where our defect was charged (mostly O–H), and too small in 15 of the 22 where it was neutral. On 6 shifts between two forms of a guest, mostly in heavily doped or implanted samples, r²SCAN's mean miss was 2.55 eV (89%), with every sign right. Most of that miss is from two shifts in SiO₂ between forms of opposite charge, which it made about 2.5 times too large.", "known_error": "In our tests in r²SCAN, a cell about twice as large moved 35 shifts at 16 charged defects by a mean 0.02 eV (1.5% of their mean size) and at most 0.08, and 12 shifts at 6 neutral ones by a mean 0.04 eV (6%) and at most 0.15, at a deep defect in silicon. A cutoff of 600 eV with harder PAW files for the light elements moved 20 shifts by a mean 0.01 eV (0.7%). Like atoms' core levels in the perfect cells differ by up to 0.04 eV, and mostly by under 0.01, so a shift of under 0.1 eV means little. Searching 61 defects again, with three times the random moves, found a lower state at 7 of their 183 stable charges (4%).", "notes": ["The H fills the vacancy, so this is simply H on that site.", "H has no core level.", "In our test on one pair of gas molecules, the frozen core of this PAW file for Mg made the Mg 2p shift 13% larger than all-electron ΔSCF's in PySCF."], "lines": [{"line": "Mg 2p", "atom": "Mg2", "which": "the Mg whose bonds the defect changes most, or one of several such, which is on or near a site of its own, 2.2 Å from the nearest part of the defect", "neighbours_in_r²SCAN": "5 O at 2.02 to 2.08 Å", "Bader_charge_in_r²SCAN_e": 1.66, "against": "the line of Mg in the perfect crystal", "shift_eV": {"r²SCAN": 0.59, "HSE06": 0.59, "PBEsol": 0.57}, "agreement_between_methods": "The three methods agree on the sign. They span 0.02 eV, or 3% of their mean size.", "parts_in_r²SCAN_eV": {"initial_state": 0.64, "screening": -0.05}, "alignment_and_images_included_in_r²SCAN_eV": 0.33, "reference_sites_in_r²SCAN": [{"neighbours": "6 O at 2.10 Å", "Bader_charge_e": 1.67}]}, {"line": "O 1s", "atom": "O14", "which": "of the O at and around the defect, the one with the largest initial-state shift, which is on or near a site of its own, 2.9 Å from the nearest part of the defect", "neighbours_in_r²SCAN": "6 Mg at 2.08 to 2.14 Å", "Bader_charge_in_r²SCAN_e": -1.67, "against": "the line of O in the perfect crystal", "shift_eV": {"r²SCAN": 0.45, "HSE06": 0.45, "PBEsol": 0.44}, "agreement_between_methods": "The three methods agree on the sign. They span 0.01 eV, or 2% of their mean size.", "parts_in_r²SCAN_eV": {"initial_state": 0.51, "screening": -0.06}, "alignment_and_images_included_in_r²SCAN_eV": 0.32, "reference_sites_in_r²SCAN": [{"neighbours": "6 Mg at 2.10 Å", "Bader_charge_e": -1.67}]}], "structure_in_r²SCAN": {"shape": "One H lies on a 6-fold site of O, with 6 Mg at 2.20 Å.", "largest_force_eV_per_Å": 0.01, "triplet_above_the_closed_shell_at_this_structure_and_k_point_eV": 6.19, "nearest_and_most_shifted_atoms": {"columns": "atom, x, y and z (Å from the defect's middle), Bader charge (e), and initial-state shift (eV; Mg 2p and O 1s) from its own site in the perfect crystal, or for one of the defect's own atoms from its reference", "rows": ["H1 0.000 0.000 0.000 -0.85 –", "Mg2 0.000 0.000 -2.203 +1.66 +0.64", "Mg3 -2.203 0.000 0.000 +1.66 +0.64", "Mg4 0.000 0.000 2.203 +1.66 +0.64", "Mg5 2.203 0.000 0.000 +1.66 +0.64", "Mg6 0.000 -2.204 0.000 +1.66 +0.64", "Mg7 0.000 2.205 0.000 +1.66 +0.64", "O8 -2.076 0.000 2.076 -1.67 +0.51", "O9 2.076 0.000 -2.076 -1.67 +0.51", "O10 2.076 0.000 2.076 -1.67 +0.51", "O11 -2.076 0.000 -2.076 -1.67 +0.51", "O12 2.077 -2.077 0.000 -1.67 +0.51", "O13 0.000 -2.077 2.077 -1.67 +0.51", "O14 0.000 2.078 2.077 -1.67 +0.51", "O15 -2.077 2.078 0.000 -1.67 +0.51", "O16 -2.077 -2.077 0.000 -1.67 +0.51"]}, "primitive_cell_Å": ["2.1019 -2.1019 0.0000", "-2.1019 0.0000 -2.1019", "2.1019 2.1019 0.0000"], "supercell_matrix": [[1, 4, 5], [-1, -2, 3], [3, -2, -1]], "nearest_image_Å": 12.6}, "run_times": ["r²SCAN relaxation in VASP, with core levels and a triplet's single point (160 atoms): 415 s on 16 vCPUs (Intel Xeon).", "r²SCAN relaxation of the perfect cell in VASP, with core levels and Bader charges (160 atoms): 262 s on 16 vCPUs (AMD EPYC).", "r²SCAN single point in VASP, and its Bader charges in critic2, 2 runs (160 atoms): 168 to 300 s each on 16 vCPUs (AMD EPYC, Intel Xeon).", "r²SCAN single points without a core hole and with each, in VASP, from a semilocal warm-up, 3 runs (160 atoms): 244 to 578 s each on 16 vCPUs (AMD EPYC).", "HSE06 single point without a core hole, in VASP, from a semilocal warm-up, 2 runs (160 atoms): 462 to 523 s each on 16 vCPUs (AMD EPYC).", "HSE06 single point with a core hole, in VASP, from a semilocal warm-up, 4 runs (160 atoms): 546 to 730 s each on 16 vCPUs (AMD EPYC, Intel Xeon).", "PBEsol single points without a core hole and with each, in VASP, from a semilocal warm-up, 3 runs (160 atoms): 115 to 193 s each on 16 vCPUs (AMD EPYC, Intel Xeon).", "PBEsol single point without a core hole, in VASP, from a semilocal warm-up (160 atoms): 59 s on 16 vCPUs (AMD EPYC)."]}